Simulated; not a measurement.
{"formula": "La6TeSe2S3", "space_group": "C2/m", "property": "orbital make-up of the electronic states", "method": {"name": "r²SCAN+rVV10, with Löwdin's projections of the states", "program": "our DFT code", "known_error": "In our tests on 61 crystals, our DFT code and VASP agreed within 0.05 eV on a centre and 1 point on a share nine times in ten, but another choice of orbitals often changes a share by 10 to 60% of itself, and typically moves a centre by 0.1 eV, or by 0.3 for an early metal's d and 0.7 for a metal's p."}, "notes": ["Our DFT code projects the states on free atoms' orbitals, made orthogonal by Löwdin's method, and our own script averages over energy, so counts and shares are approximate.", "A shell's centre is the mean energy of the middle 80% of its filled states, over all its element's atoms, and its marks are the means around their 10% and 90% points. Its count includes its share of the bonds, so a formally empty shell has one too.", "Energies are from the Fermi level, and states are counted down to −12 eV, or −17 for La 5d, Te 5s, Te 5p, Se 4p and S 3p. A shell may have gaps between its marks, so its centre is a mean and needn't be a level. Weight in a distant band can pull a mark far out, and the centre too.", "Densities of states are of both spins, and are converged to about 5%, except beside narrow peaks and in dips. Those at the Fermi level are averaged over about 0.1 eV, so beside a steep edge they take in its tail.", "The rest of the states lies in shells that aren't named, such as most elements' outer s, or in no orbital, as between the atoms. Most metals' empty p shells aren't projected on, so their neighbours' counts and shares take in part of that weight.", "The d shell of La is wide enough to take in part of the neighbours' states, so its weight in the filled states and at the Fermi level can be too high.", "The f shell of La is empty in the free atom, so its count is mixed in from other states, and its weight in the filled states and at the Fermi level depends much on the projection.", "These states are calculated without spin–orbit coupling, which would split Se 4p and Te 5p."], "values": {"filled_shells": {"La 5d": {"electrons_per_atom": 2.1, "centre_eV": null, "lower_mark_eV": null, "upper_mark_eV": -0.3}, "La 4f": {"electrons_per_atom": 0.2, "centre_eV": -2.34, "lower_mark_eV": -4.9, "upper_mark_eV": -0.1}, "Te 5s": {"electrons_per_atom": 1.5, "centre_eV": -12.12, "lower_mark_eV": -12.2, "upper_mark_eV": -12.0}, "Te 5p": {"electrons_per_atom": 4.3, "centre_eV": -3.83, "lower_mark_eV": -5.1, "upper_mark_eV": -3.2}, "Se 4p": {"electrons_per_atom": 4.5, "centre_eV": -4.2, "lower_mark_eV": -5.2, "upper_mark_eV": -3.6}, "S 3p": {"electrons_per_atom": 4.4, "centre_eV": -4.77, "lower_mark_eV": -5.4, "upper_mark_eV": -3.9}}, "states_at_the_fermi_level_per_eV_per_atom": 0.44, "mean_states_per_eV_per_atom_in_ranges_from_the_fermi_level": {"−1.5 to 0 eV": 0.32, "−0.3 to 0 eV": 0.44, "0 to 0.3 eV": 0.49, "0 to 1.5 eV": 1.09}, "shares_at_the_fermi_level_percent": {"La 5d": 72, "La 4f": 17, "S 3p": 2, "Se 4p": 2, "Te 5p": 1, "the rest": 6}, "states_at_the_fermi_level_per_eV_per_atom_of_its_element": {"La 5d": 0.63, "La 4f": 0.15, "Te 5s": 0.002, "Te 5p": 0.064, "Se 4p": 0.053, "S 3p": 0.04}}, "structure": {"cell": {"a": 18.684, "b": 4.249, "c": 8.595, "beta": 104.08}, "sites": [["La", "4i", 0.1622, 0, 0.5932], ["La", "4i", 0.1758, 0, 0.0744], ["La", "4i", 0.4967, 0, 0.2741], ["Te", "2a", 0, 0, 0], ["Se", "4i", 0.3321, 0, 0.6662], ["S", "2c", 0, 0, 0.5], ["S", "4i", 0.3354, 0, 0.169]], "relaxed_in": "r²SCAN+rVV10", "starting_structure": "a calculated one from the Alexandria database"}, "ground_state": {"method": "r²SCAN+rVV10", "program": "our DFT code", "energy_above_hull_meV_per_atom": 14, "magnetic_order": "none"}, "notes_on_the_results": {"notes": ["Part of La 5d lies far down, among the s bands, which pull its lower mark down to −9.2 eV, and can pull its centre too, which comes out at −3.26 eV, so neither is given as a value.", "Within 1.5 eV of the Fermi level the density of states, per eV and atom and averaged over about 0.1 eV, is highest (4.07) at the upper end of that range. Within 1.5 eV of the Fermi level it is lowest (0.11) at the lower end of that range."]}, "run_times": {"this_property": ["Our DFT code, r²SCAN+rVV10 single point with density of states (12 atoms, 405 k-points, 2,048-point k-mesh for the density of states): 92 s on 16 vCPUs (AMD EPYC)."]}}